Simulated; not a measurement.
{"film": "amorphous Ga–Zn oxide (Ga:Zn = 1:5)", "defect": "one F in place of an O", "series": "F atoms in place of O in amorphous Ga–Zn oxide (Ga:Zn = 1:5), from site to site", "method": "Plane-wave PAW DFT in our DFT code, at the one k-point (¼, ¼, ¼) and at the film's own fixed lattice. r²SCAN found the structures, with the middle of a smooth cutoff at 330 eV in the searches and then at 540 eV. HSE06, DD-PBE0 and HISS are single points at those structures, at 510 eV. DD-PBE0 has 1/ε∞ = 0.288 of exact exchange, by the film's calculated ε∞, and HISS is a double range-separated hybrid. An even number of electrons was relaxed without spin, and then tested for a lower magnetic state in r²SCAN, but not in the hybrids. \"HSE06, relaxed\" is no single point, but has each structure converged again in HSE06. At each charge DFT relaxed starting structures about the site. Where a first round of those gave a form of the wanted sort, with an even number of electrons, a learned potential proposed more. The lowest form of that sort was taken, which needn't be the lowest in the cell. Where hops were searched, it then settled, step by step, into any lower minimum that it reaches with its charge kept, either over less than 0.2 eV or, if that minimum is no hop away, by a way no higher than its lowest hop. The film wasn't annealed about it. At +1 it's the ion F⁻ at the chosen O's site, or within 2.5 Å of it. At −1, r²SCAN searched for a form that traps two further electrons on metals, of which one lies within 4.2 Å of that site or of the ion. Where there is none, or the level (+1/−1) lies over the conduction edge, it's a shallow donor as far as this search shows, and any such trap is at most metastable. Its starts had the ion at or beside its site, so that form and level are for an ion that has had no time to diffuse away. Parting into a neutral vacancy and a distant ion is often lower, and is estimated apart, where both were calculated. That adds the vacancy's formation energy to that of the added ion that is its cell's lowest in r²SCAN, with no interaction or barrier. Charge 0 wasn't searched, since all three traps of one electron that we tested gave it to the band in a larger cell. A formation energy has the Fermi level at the same method's conduction edge, counts F from ½F₂ and O from ½O₂ at rest, and has Kumagai and Oba's correction for a charge's images. A level (q/q′) is the Fermi level at which those charges' lowest forms tie. Unless they say otherwise, levels are counted from the same method's conduction edge in the perfect cell, with its atoms at rest, so a positive one is in the band. The valence edge is that cell's highest filled level, and a level under it means that the holes would rather be in the band. Two charges' forms may lie at different places, and what is calculated from both then includes the energy of that move. The edges are from a 2×2×2 mesh through Γ. Electrons that spread over more than a quarter of the atoms are the band's, and give no value. Atoms' charges and spins, lengths and harmonic wavenumbers are r²SCAN's, the last with all but the defect's own atoms held. A free energy adds the ideal gases, those atoms' modes and an O₂'s spin states, less the chosen O's three modes for each O of the film that those atoms include or replace, and no other change in the film's vibrations or edges. To see whether the glass itself had relaxed, each of r²SCAN's forms was undone and relaxed, which can miss a gain. A form one hop away wasn't, and may include one. It's the end of a hop that was recorded, and others may end lower. In, Ga and Zn count as bonded to O, F or N within 2.65, 2.35 and 2.5 Å, and to Cl within 0.35 more. Two anions are bonded within 2.1 Å, or 2.3 with Cl. A metal's count of O leaves out an added O₂. Its bond to O is broken or made if it passes that length by 0.15 Å on both sides. Coordinates are in Å from the middle of the defect's anions, or from the O that has most of a lone hole, as are a form's distances to the chosen site and to other forms. The film's change leaves out any atom that is added or taken out, with its bonds.", "film's_making": "The film is modelled by 7 cubic, periodic and stoichiometric cells of 150 atoms, with no surface and no hydrogen of their own. A learned potential cooled each from a melt, at 30 K/ps from 1,900 to 700 K, at no pressure. Most compositions were cooled more slowly, but those like this one then tend to crystallise. 1 more of this film's cells was dropped for beginning to crystallise. r²SCAN relaxed the cells to zero pressure, though a cube keeps a shear stress of about 1 GPa, and aged them: it put a vacancy (neutral, and +2) or a proton at each O, or a hydride beside each metal atom, relaxed, undid that and relaxed again, and kept any form that was over 0.04 eV lower with no O–O or metal–metal bond. A wider search can still find lower ones. A sputtered or ALD film isn't made so, and its structure may differ.", "known_errors": "At 30 sites of ten such defects in three compositions, r²SCAN's search was repeated with up to twice the starts and other random shakes. Of their 55 forms, 51 kept their energy within 0.05 eV. The other four differed by 0.3 to 0.5 eV (20 to 35% of r²SCAN's mean gap), two each way, so a search can miss a lower form. The two that fell were among the five traps beside F or Cl, so the level (+1/−1) may well be too high, there by 0.15 eV. In cells four times as large, relaxed again in r²SCAN at the lower cutoff and with no new search, 55 formation energies moved by 0.13 eV, and 39 levels by 0.12 (root mean squares; both about 9% of that gap). Those of charged added O, of two holes and of two trapped electrons moved by up to 0.5. At the same structures, 16 r²SCAN levels differed in VASP by 0.04 eV, and 47 formation energies by 0.08 (root mean squares; 3 and 6% of that gap). From each method's conduction edge, 27 two-electron levels of added O, and of N, F or Cl in an O's place, lay on average 0.60 eV higher in r²SCAN than in the RPA with G₀W₀'s edge, and 0.42 higher in HSE06 (20 and 14% of G₀W₀'s gap). DD-PBE0's and HISS's differed from the RPA's by 2 and 4% of it (root mean squares).", "lab_check": "No energy or level of this defect in an amorphous film was compared with a measurement, so those and their trends with composition are unchecked. In crystals, the enthalpies of making ZnF₂ and GaF₃ from their metals' oxides and F₂, with O₂ given off, were compared with measured ones, at 298 K and with r²SCAN's harmonic modes. HSE06's were 2.5% off (0.05 eV for each F; a root mean square), within our bar of 0.2 eV, r²SCAN's and DD-PBE0's 3%, and HISS's 6%. In crystalline In₂O₃ and ZnO, r²SCAN's search found no form that traps further electrons. That agrees with measured films of In₂O₃ and (Mg,Zn)O, in which F is a shallow donor, though most of their F gives no carrier. HSE06's gap of amorphous InGaZnO₄ is 21% under measured ones, and DD-PBE0's and HISS's are 8 to 9% over.", "cell": {"atoms": "Ga12 Zn60 O78", "side_Å": 12.29, "film's_density_g/cm³": 5.27}, "site": "cell 7, site 131 (GaZn3), an O that was chosen at random, apart from its cell's others", "that_O_in_the_perfect_film": {"its_metals_(and_how_many_O_each_has)": "Ga at 1.82 Å (4 O), Zn at 1.96 Å (4 O), Zn at 2.02 Å (4 O), Zn at 2.38 Å (4 O)", "Bader_charge_e": -1.3, "electron's_potential_energy_over_the_mean_at_O_eV": -0.24, "atoms_within_3.5_Å_of_it_xyz": "O 0.00 0.00 0.00; Ga 1.24 1.30 0.30; Zn -1.80 0.78 0.01; Zn 0.18 -1.82 -0.85; Zn 0.10 -1.42 1.90; O -0.78 -2.58 0.73; O 1.11 1.54 2.11; O -0.52 -1.39 -2.59; O 2.78 0.92 -0.69; O -1.96 1.31 1.88; O 2.04 -1.54 1.88; Ga -0.50 1.10 2.96; O -3.23 -0.45 -0.38; O 1.41 3.10 -0.32"}, "cell's_gap_eV": {"r²SCAN": 1.29, "HSE06": 2.47, "DD-PBE0": 3.54, "HISS": 3.37, "HSE06, relaxed": 2.52}, "calculated_static_permittivity_in_the_correction": 11.1, "charges": [{"charge": "+1", "starting_structures": "26", "it_is": "a fluoride ion", "its_anions": [{"atom": "F", "its_metals_(and_how_many_O_each_has)": "Ga at 1.83 Å (3 O), Zn at 2.01 Å (3 O)", "Bader_charge_e": -0.77}], "from_the_chosen_site_Å": 0.67, "film's_change": {"furthest_move": "O by 0.76 Å", "move_over_0.5_Å": "1 O and 1 Zn", "bonds_broken": "1 Zn–O", "bonds_made": "1 Zn–O"}, "atoms_within_3.5_Å_xyz": "F 0.00 0.00 0.00; Ga 1.36 1.01 0.69; Zn -1.90 0.44 0.48; O -0.25 -1.84 -2.10; Zn 0.04 -2.82 -0.43; O 1.17 0.90 2.47; O 2.87 0.53 -0.24; O -2.17 1.98 -0.74; O -1.85 0.70 2.37; O 1.52 0.67 -2.75; O 1.61 2.78 0.16; Ga 0.16 -0.42 -3.20; O -0.54 -2.88 1.43; O -3.15 -0.94 0.09; Zn 0.40 -2.06 2.76", "its_own_atoms'_wavenumbers_cm⁻¹": [503, 296, 132], "formation_energy_eV": {"r²SCAN": -0.66, "HSE06": -0.41, "DD-PBE0": -0.01, "HISS": -0.19, "HSE06, relaxed": -0.4}, "of_which_the_images'_correction_in_r²SCAN_eV": 0.15, "to_add_for_a_free_energy_eV": {"against": "1 bar of F₂ and 0.2 bar of O₂", "100 °C": -0.06}}, {"charge": "−1", "starting_structures": "48, of which 25 shared their charge with a band, or had no bond to hold it", "it_is": "a fluoride ion, with two electrons trapped near it", "its_anions": [{"atom": "F", "its_metals_(and_how_many_O_each_has)": "Zn at 1.96 Å (3 O), Ga at 2.08 Å (4 O)", "Bader_charge_e": -0.81}], "trapped_electrons": {"of_the_highest_filled_level": "Ga with 3 O has 24% (and gains 0.67 e), Zn with 3 O has 21% (and gains 0.44 e)", "closest_of_those_metals": "Ga–Zn at 2.45 Å, against 3.10 in the perfect film"}, "from_the_chosen_site_Å": 1.7, "film's_change": {"furthest_move": "O by 0.58 Å", "move_over_0.5_Å": "2 O", "bonds_broken": "1 Zn–O", "bonds_made": "2 Zn–O"}, "atoms_within_3.5_Å_xyz": "F 0.00 0.00 0.00; Zn -1.26 -1.23 -0.86; Ga 1.28 -1.53 0.60; Ga -0.54 2.32 0.05; Zn -1.19 -0.63 2.13; O 0.67 -0.98 2.26; O 1.32 2.10 -0.63; O 0.28 -2.52 -0.69; O 2.73 -0.51 0.16; O -2.20 -1.52 0.83; O -0.39 2.24 1.97; O -1.93 -0.41 -2.44; Ga 2.85 1.36 0.06; Zn -2.95 1.86 -0.01", "its_own_atoms'_wavenumbers_cm⁻¹": [408, 290, 188], "trapped_electrons'_Kohn–Sham_level_from_the_conduction_edge_eV": {"r²SCAN": -0.58, "HSE06": -1.29, "DD-PBE0": -2.24, "HISS": -1.85, "HSE06, relaxed": -1.31}, "formation_energy_eV": {"r²SCAN": 0.27, "HSE06": 0.08, "DD-PBE0": -0.36, "HISS": -0.2, "HSE06, relaxed": 0.06}, "of_which_the_images'_correction_in_r²SCAN_eV": 0.12, "to_add_for_a_free_energy_eV": {"against": "1 bar of F₂ and 0.2 bar of O₂", "100 °C": -0.06}}], "between_the_charges'_forms_in_r²SCAN_Å": {"+1 and −1": 2.1}, "levels_from_the_conduction_edge_eV": {"(+1/−1)": {"r²SCAN": 0.46, "HSE06": 0.25, "DD-PBE0": -0.18, "HISS": -0.01, "HSE06, relaxed": 0.23}}, "stablest_of_these_charges_at_the_conduction_edge,_before_any_hop": {"r²SCAN": "+1", "HSE06": "+1", "DD-PBE0": "−1", "HISS": "−1", "HSE06, relaxed": "+1"}, "those_methods_agree_on_it": false, "formation_energy_of_this_site's_bare_vacancy,_before_any_settling_elsewhere,_by_charge_eV": {"+2": {"r²SCAN": 4.48, "HSE06": 4.82, "DD-PBE0": 5.76, "HISS": 5.82, "HSE06, relaxed": 4.85}, "0": {"r²SCAN": 3.49, "HSE06": 3.32, "DD-PBE0": 3.37, "HISS": 3.59, "HSE06, relaxed": 3.32}}, "energy_of_filling_it_from_½F₂,_with_electrons_at_the_conduction_edge_eV": {"from charge 0 to +1": {"r²SCAN": -4.15, "HSE06": -3.73, "DD-PBE0": -3.37, "HISS": -3.78, "HSE06, relaxed": -3.72}, "from charge +2 to +1": {"r²SCAN": -5.13, "HSE06": -5.23, "DD-PBE0": -5.77, "HISS": -6.01, "HSE06, relaxed": -5.25}}, "if_it_parts_into_that_vacancy_and_a_distant_ion": {"added_ions_compared_in_this_cell": 2, "formation_energy_of_the_lowest_at_−1_eV": {"r²SCAN": -3.34, "HSE06": -3.42, "DD-PBE0": -3.98, "HISS": -4.27, "HSE06, relaxed": -3.43}, "its_sum_with_the_neutral_vacancy's_eV": {"r²SCAN": 0.15, "HSE06": -0.1, "DD-PBE0": -0.61, "HISS": -0.68, "HSE06, relaxed": -0.12}, "that_sum_over_the_searched_form_at_−1_eV": {"r²SCAN": -0.12, "HSE06": -0.18, "DD-PBE0": -0.25, "HISS": -0.47, "HSE06, relaxed": -0.18}, "level_(+1/−1)_with_that_sum,_from_the_conduction_edge_eV": {"r²SCAN": 0.4, "HSE06": 0.16, "DD-PBE0": -0.3, "HISS": -0.24, "HSE06, relaxed": 0.14}}, "notes": ["In r²SCAN, HSE06 and relaxed HSE06 it's a shallow donor here, unless the ion can leave its site behind, and this form at −1 is at most metastable."], "note_on_the_runs": "A run of rough relaxations has up to four, with the time of all and the steps of the longest.", "run_times": ["rough r²SCAN relaxations of a search, in our DFT code, 24 runs (150 atoms): 87 to 815 s each on 4 vCPUs (AMD EPYC, Intel Xeon).", "relaxations with a learned potential, and not DFT (150 atoms): 6 s on one shared H100.", "r²SCAN relaxation and single point, in our DFT code, 2 runs (150 atoms): 162 to 295 s each on 8 vCPUs (AMD EPYC, Intel Xeon).", "single points in HSE06, DD-PBE0, HISS, with the search for lower states, in our DFT code, 2 runs (150 atoms): 35 to 50 s each on one H100.", "HSE06 relaxation and single point, in our DFT code, 2 runs (150 atoms): 23 to 24 s each on one H100.", "r²SCAN force constants by finite differences, in our DFT code, 3 runs (150 atoms): 133 to 166 s each on 8 vCPUs (AMD EPYC).", "the molecule F₂ in each method, with its modes, in our DFT code (2 atoms): 238 s on 8 vCPUs (AMD EPYC 9755).", "the molecule O₂ in each method, in our DFT code (2 atoms): 270 s on 8 vCPUs (AMD EPYC).", "rough r²SCAN relaxations of a search, in our DFT code (150 atoms): 8 s on one H200.", "r²SCAN relaxation and single point, in our DFT code (150 atoms): 10 s on one H200.", "single points in HSE06, DD-PBE0, HISS, with the search for lower states, in our DFT code (150 atoms): 32 s on one H200.", "HSE06 relaxation and single point, in our DFT code (150 atoms): 17 s on one H200.", "single points in r²SCAN, HSE06, DD-PBE0, HISS, with the search for lower states, in our DFT code (150 atoms): 103 s on one H200.", "single points in HSE06, with the search for lower states, in our DFT code (150 atoms): 28 s on one H200."]}